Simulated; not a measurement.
{"material": "amorphous Hf₅₉Al₃₄Ti₇ oxide", "family": "amorphous high-κ oxides", "design": {"base": "Hf", "second": "Al", "second_percent": 34, "third": "Ti", "third_percent": 7, "fourth": null, "fourth_percent": 0, "nitrogen": 0}, "nominal_atomic_percent": {"Al": 12.01, "Hf": 20.85, "O": 64.66, "Ti": 2.47}, "method": "One cell of this glass, which learned potentials quenched from the melt and DFT then relaxed. One cell's values scatter about the glass's. Springs kept the hot anions from pairing. So fast a quench leaves more disorder than a real glass has, and the composition may really crystallise or unmix. VASP then calculated the cells in r²SCAN+rVV10 at one k-point, without spin. A cell counts as relaxed if no force is over 0.15 eV/Å. A learned potential proposes how the ions follow a strain or a field, and directions in which it slides are pinned. That can leave one cell's modulus a fifth too high. The moduli are Voigt's averages, an upper bound. Neighbours are counted within 1.32 times the cation's usual distance to its three nearest anions, and their means are over the cations. The mean bond length averages each kind of bond's median. The formation energy is from the elements' crystals and molecules, whose runs had their own cutoff and k-meshes, with no correction. The electrons' responses are plain r²SCAN's. The spectrum is of independent electrons on a finer mesh, with the empty bands raised by HSE06's shift. Tauc's line is fitted where α is 30,000 to 200,000 per cm, and no gap is given where it ends well below the cells' lowest transitions. The index is at 633 nm, from ε∞ in a finite field, with that spectrum's dispersion.", "check_against_measurements": {"summary": "Against measurements on dense films and bulk glasses of oxides and oxynitrides, this method's mean error, and its root-mean-square error in a change, were: density 1% low and 5% (45 cases); Young's modulus 18% low and 21% (29 cases); index 1% high and 3% (34 cases); dielectric constant κ 3% low and 37% (76 cases); Tauc gap 13% low and 23% (31 cases, and 1 with no value). Over amorphous materials of all sorts, they were 1% high and 2% for 50 bond lengths, and 1% high and 13% for 53 coordination numbers. No formation energy or thermal conductivity was compared.", "properties": {"density": {"bar": "met", "least_change_taken_as_resolved": "12%"}, "Young's modulus": {"bar": "missed, with an error in a change of 21% (23% among films), against a bar of 11% and 64% for predicting no change", "least_change_taken_as_resolved": "26%"}, "refractive index": {"bar": "missed, with an error in a change of 4.1% among films, against a bar of 3.5% and 19% for predicting no change", "least_change_taken_as_resolved": "7%"}, "dielectric constant κ": {"bar": "missed, with an error in a change of 37% (45% among films), against a bar of 15% and 90% for predicting no change", "least_change_taken_as_resolved": "57%"}, "Tauc gap": {"bar": "missed, with an error in a change of 23%, against a bar of 9% and 39% for predicting no change", "least_change_taken_as_resolved": "26%"}, "mean bond length": {"bar": "missed, with an error in a change of 2.7% among films, against a bar of 2% and 22% for predicting no change", "least_change_taken_as_resolved": "4%"}, "mean coordination number": {"bar": "missed, with an error in a change of 13% (15% among films), against a bar of 10% and 69% for predicting no change", "least_change_taken_as_resolved": "17%"}}}, "atoms_in_the_cell": {"Al": 12, "Hf": 21, "O": 64, "Ti": 2}, "density_g_per_cm3": 7.344, "youngs_modulus_gpa": 153.274, "mean_coordination": 5.686, "mean_bond_length_angstrom": 2.012, "formation_energy_ev_per_atom": -3.526, "bulk_modulus_gpa": 138.754, "shear_modulus_gpa": 58.24, "failures": [], "structure_from_the_learned_potential": {"cubic_cell_side_angstrom": 10.621, "positions_angstrom": {"Al": [[7.69, 6.819, 0.577], [5.886, 8.588, 5.779], [5.232, 8.42, 2.092], [10.1, 1.797, 3.783], [3.256, 8.403, 7.306], [3.445, 7.895, 4.101], [0.164, 7.259, 1.578], [7.971, 7.462, 8.067], [6.114, 4.202, 1.924], [3.283, 5.928, 1.227], [9.255, 3.375, 10.498], [7.471, 1.771, 1.175]], "Hf": [[1.218, 4.937, 3.979], [0.528, 8.857, 7.683], [7.108, 0.895, 5.609], [6.974, 2.88, 8.386], [0.779, 1.16, 0.791], [3.112, 3.091, 2.277], [8.672, 7.853, 4.934], [4.327, 3.098, 5.667], [8.714, 10.616, 9.012], [4.542, 0.863, 0.65], [6.956, 5.201, 5.239], [2.902, 5.813, 6.448], [8.989, 4.724, 2.63], [4.196, 0.525, 7.774], [2.536, 8.681, 0.408], [5.259, 7.551, 9.136], [9.812, 4.598, 7.259], [1.221, 1.343, 6.866], [0.475, 9.674, 3.841], [8.543, 9.549, 1.39], [4.068, 0.207, 4.353]], "O": [[0.563, 0.843, 4.906], [5.463, 2.145, 7.082], [3.871, 1.149, 2.62], [10.591, 0.201, 7.948], [0.869, 5.127, 5.984], [7.752, 1.069, 7.545], [4.049, 7.086, 0.03], [6.655, 7.186, 4.982], [6.45, 8.118, 7.472], [1.437, 8.711, 9.437], [4.488, 4.741, 1.862], [7.381, 5.235, 1.243], [0.345, 2.826, 10.327], [4.96, 5.008, 5.582], [1.812, 7.382, 7.118], [2.324, 9.952, 7.095], [4.111, 7.92, 5.8], [7.175, 6.78, 9.519], [9.191, 8.697, 8.24], [4.528, 9.483, 0.887], [8.003, 1.899, 10.046], [2.867, 3.618, 4.276], [5.049, 9.092, 3.744], [3.745, 7.386, 2.395], [5.923, 2.548, 1.29], [3.361, 2.506, 0.314], [1.337, 2.163, 2.383], [10.604, 2.825, 7.007], [8.69, 6.454, 6.803], [8.65, 5.898, 4.275], [10.161, 0.428, 2.535], [3.22, 3.969, 7.26], [2.704, 1.758, 8.382], [7.507, 9.522, 5.375], [9.844, 10.616, 0.104], [9.268, 7.585, 0.761], [10.614, 6.145, 2.908], [7.146, 0.232, 1.864], [6.839, 7.963, 1.625], [9.922, 4.917, 0.714], [2.487, 9.439, 4.124], [2.438, 0.127, 0.385], [6.96, 4.182, 3.496], [3.154, 1.363, 5.826], [1.522, 6.682, 0.558], [5.195, 10.272, 6.118], [8.519, 1.554, 4.527], [10.241, 3.596, 3.791], [5.502, 1.765, 4.556], [0.323, 5.346, 8.769], [10.452, 8.717, 5.561], [4.22, 9.211, 8.609], [2.789, 4.759, 10.012], [7.57, 9.549, 10.157], [8.771, 2.854, 1.611], [5.235, 1.053, 9.416], [5.381, 3.853, 9.173], [2.019, 4.764, 1.984], [4.074, 6.649, 7.938], [8.637, 4.04, 8.952], [9.291, 8.672, 3.218], [1.062, 8.772, 1.931], [2.534, 6.41, 4.489], [7.668, 3.898, 6.635]], "Ti": [[3.633, 3.401, 9.155], [0.945, 4.957, 10.36]]}}, "structure_relaxed_by_dft": {"cubic_cell_side_angstrom": 10.549, "positions_angstrom": {"Al": [[7.653, 6.596, 0.549], [5.88, 8.615, 5.919], [5.087, 8.223, 2.009], [10.098, 1.803, 3.595], [3.172, 8.407, 7.754], [3.441, 7.853, 4.182], [0.165, 7.152, 1.527], [7.886, 7.304, 8.018], [6.06, 4.1, 2.006], [3.281, 5.826, 1.161], [9.179, 3.331, 10.443], [7.45, 1.699, 1.176]], "Hf": [[1.21, 5.035, 4.128], [0.542, 8.667, 7.494], [7.077, 1.026, 5.506], [6.873, 2.793, 8.398], [0.688, 1.052, 0.719], [2.944, 3.052, 2.265], [8.547, 7.849, 4.9], [4.254, 3.134, 5.557], [8.6, 10.402, 8.836], [4.528, 0.909, 0.615], [7.013, 5.184, 5.263], [3.444, 6.015, 6.629], [8.967, 4.666, 2.643], [4.179, 0.639, 7.633], [2.55, 8.586, 0.437], [5.556, 8.094, 9.513], [9.675, 4.472, 7.222], [1.202, 1.248, 6.773], [0.45, 9.585, 3.767], [8.464, 9.406, 1.374], [4.05, 0.185, 4.281]], "O": [[0.544, 0.806, 4.795], [5.441, 2.213, 6.95], [3.814, 1.128, 2.547], [10.456, 0.072, 7.815], [0.336, 5.247, 5.841], [7.67, 1.024, 7.478], [4.201, 7.086, 0.172], [6.577, 7.193, 5.095], [6.517, 8.313, 7.585], [1.817, 8.559, 9.177], [4.429, 4.65, 1.945], [7.329, 5.054, 1.241], [0.332, 2.769, 10.245], [5.031, 5.008, 5.568], [1.901, 7.248, 7.071], [2.315, 9.888, 7.045], [4.15, 7.974, 5.892], [7.114, 6.661, 9.451], [9.22, 8.425, 8.249], [4.587, 9.401, 0.755], [7.974, 1.777, 9.98], [2.746, 3.572, 4.244], [4.959, 9.0, 3.621], [3.535, 7.335, 2.413], [5.904, 2.487, 1.278], [3.303, 2.499, 0.309], [1.187, 2.039, 2.363], [0.022, 2.755, 6.995], [8.436, 6.286, 6.705], [8.465, 5.997, 4.075], [10.008, 0.339, 2.402], [3.265, 4.068, 7.207], [2.655, 1.811, 8.275], [7.471, 9.55, 5.345], [9.717, 10.374, 10.548], [9.166, 7.48, 0.761], [0.034, 6.162, 2.939], [7.029, 0.142, 1.763], [6.693, 7.802, 1.451], [9.859, 4.891, 0.726], [2.435, 9.367, 4.116], [2.399, 0.088, 0.401], [6.958, 4.087, 3.541], [3.122, 1.373, 5.754], [1.514, 6.658, 0.482], [5.206, 10.313, 6.011], [8.504, 1.552, 4.369], [10.223, 3.587, 3.753], [5.421, 1.824, 4.436], [0.291, 5.248, 8.731], [10.397, 8.597, 5.502], [4.311, 9.461, 8.658], [2.835, 4.796, 9.974], [7.293, 9.38, 9.958], [8.772, 2.756, 1.614], [5.226, 1.317, 9.302], [5.349, 3.937, 9.091], [1.928, 4.712, 1.893], [4.257, 6.958, 8.182], [8.47, 3.999, 8.965], [9.139, 8.643, 3.186], [0.98, 8.716, 1.857], [2.665, 6.325, 4.67], [7.663, 3.725, 6.557]], "Ti": [[3.645, 3.412, 9.085], [0.959, 4.875, 10.294]]}}, "run_times": ["melt and quench on the learned potential PET-MAD-S 1.6 (with VASP's single points, to correct its pressure), 6 runs (99 to 102 atoms): 5,761 to 7,448 s each on 4 vCPUs (AMD EPYC).", "r²SCAN+rVV10 relaxation in VASP, 6 runs (99 to 102 atoms): 342 to 1,241 s each on 16 vCPUs (AMD EPYC).", "r²SCAN response to a field in VASP, 4 runs (99 to 102 atoms): 901 to 1,968 s each on 16 vCPUs (AMD EPYC).", "r²SCAN+rVV10 force constants in VASP, 4 runs (99 to 102 atoms): 643 to 770 s each on 16 vCPUs (AMD EPYC, Intel Xeon).", "r²SCAN+rVV10 elastic constants in VASP, 6 runs (99 to 102 atoms): 776 to 1,648 s each on 16 vCPUs (AMD EPYC, Intel Xeon).", "HSE06 levels in VASP, 4 runs (99 to 102 atoms): 132 to 260 s each on 16 vCPUs (AMD EPYC, Intel Xeon).", "r²SCAN optical spectrum in VASP, 4 runs (99 to 102 atoms): 595 to 1,193 s each on 16 vCPUs (AMD EPYC, Intel Xeon)."]}